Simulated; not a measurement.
{"formula": "ScH2", "space_group": "Fm-3m", "property": "plasma frequency and Fermi velocity", "method": {"name": "r²SCAN", "program": "The DFT code and BoltzTraP2 26.3.1", "known_error": "In our tests on 28 metals, its plasma frequencies missed the measured ones by 13% in the median and were mostly too high, most of all in the magnets Fe and FeSn, at 1.7 and 2.6 times the measured."}, "notes": ["BoltzTraP2 interpolated the bands from 256 irreducible k-points. The sums over the Fermi surface are at 300 K, without spin–orbit coupling. The plasma frequency is Drude's, unscreened. All electrons are taken to have one mean free path λ, which isn't calculated. Correlations that make electrons heavier are left out."], "structure": {"cell": {"a": 4.763}, "sites": [["Sc", "4a", 0, 0, 0], ["H", "8c", 0.25, 0.25, 0.25]], "relaxed_in": "r²SCAN", "starting_structure": "a measured one from the Crystallography Open Database"}, "values": {"plasma_frequency_eV": 4.84, "rms_fermi_velocity_1e5_m_per_s": 6.01, "resistivity_times_mean_free_path_1e-16_ohm_m2": 12.7}, "ground_state": {"method": "r²SCAN", "program": "dft", "energy_above_hull_meV_per_atom": 0, "magnetic_order": "none"}, "run_times": {"this_property": ["r²SCAN single point with band energies, 3 runs (3 atoms, 12×12×12 k-mesh): from 4 s (bands at 104 k-points) to 4 s (bands at 320 k-points) on 4 vCPUs (AMD EPYC), summing to 12 s.", "BoltzTraP2, band interpolation and Boltzmann transport, 2 runs (3 atoms, 2 bands): 6 s (256 irreducible k-points) and 8 s (104 irreducible k-points) on 4 vCPUs (Intel Xeon).", "Together these used 1.7 vCPU-minutes."]}}